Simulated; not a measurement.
{"material": "Ni₃Sn₄", "family": "alloyed compounds of solder joints and wire bonds", "design": {"compound": "Ni3Sn4", "pad_additive": "none", "pad_percent": 20, "solder_additive": "none", "solder_percent": 30}, "formula": "Ni3Sn4", "started_from": "a measured structure of the plain compound (Jeitschko and Jaberg, Acta Crystallographica B 38, 598, 1982; Crystallography Open Database 2106093)", "space_group_of_that_start": "C2/m", "method": "r²SCAN, at 0 K, with the cell and atoms relaxed and without spin–orbit coupling", "check_against_measurements": {"summary": "For plain compounds the change of volume passed its check against diffraction, where differences between two missed by 1.6 percentage points (root mean square, 106 crystals), or 2.1 for those of Fe and Co (19). So did an additive's effect on it in alloys without Fe or Co, missing by 0.8 in 10 series. The heat was compared with calorimetry on 52 crystals, and on 11 additions, whose effects it missed by 3.7 kJ for each mole of atoms, against a bar of 2.5, and the energy above rivals is unchecked.", "properties": {"change of volume": {"bar": "missed, with an error in an additive's effect of 1.01 percentage points in alloys with Fe or Co, the only ones that missed, against a bar of 1 and 1.7 for predicting no change", "least_change_taken_as_resolved": "2.2 percentage points"}, "heat of reaction": {"bar": "missed, with an error in a change of 11 kJ for each mole of atoms, against a bar of 8 and 27 for predicting no change", "least_change_taken_as_resolved": "11.1 kJ/mol of atoms"}}}, "warnings": "The compound is in the lowest of the ordered structures that were tried, which isn't always the one that is known, and it may form only when hot or under pressure. Most measured compounds of Cu, Ni, Fe and Co give out more heat than is calculated, so a positive heat needn't mean that one doesn't form. The rivals are the elements and a list of binary compounds, calculated in the same way, with no solid solutions or ternary compounds. Phonons aren't tested.", "volume_change_on_forming_from_the_solid_elements_percent": -12.47, "heat_of_formation_kJ_per_mole_of_atoms": -23.64, "energy_above_its_rivals_kJ_per_mole_of_atoms": -1.08, "rivals_lowest_mixture_by_shares_of_the_atoms": {"Sn": 0.143, "NiSn": 0.857}, "largest_move_of_an_atom_on_relaxing_angstrom": 0.01, "largest_strain_of_the_cells_shape_percent": 0.2, "passes_the_test_of_stability": true, "test_of_stability": "On relaxing, no atom moves by over 0.6 Å and the cell's shape strains by at most 12%. The crystal also lies at most 5 kJ for each mole of atoms above its rivals, or, if the compound without additives already lies above its own rivals, at most 5 kJ more than that.", "volume_cubic_angstrom_per_atom": 17.732, "density_g_per_cm3": 8.708, "structure_before_relaxing": {"cell_angstrom": [[6.107, -2.03, 0.0], [6.107, 2.03, 0.0], [-1.3508, 0.0, 5.0412]], "symbols": ["Ni", "Ni", "Ni", "Sn", "Sn", "Sn", "Sn"], "fractional_positions": [[0.0, 0.0, 0.0], [0.2147, 0.2147, 0.3369], [0.7853, 0.7853, 0.6631], [0.1718, 0.1718, 0.8123], [0.8282, 0.8282, 0.1877], [0.4286, 0.4286, 0.6864], [0.5714, 0.5714, 0.3136]]}, "structure_after_relaxing": {"cell_angstrom": [[6.0897, -2.0284, -0.0056], [6.0897, 2.0284, -0.0056], [-1.3516, 0.0, 5.0256]], "symbols": ["Ni", "Ni", "Ni", "Sn", "Sn", "Sn", "Sn"], "fractional_positions": [[0.0, 0.0, 0.0], [0.21532, 0.21532, 0.33622], [0.78468, 0.78468, 0.66378], [0.17221, 0.17221, 0.81255], [0.82779, 0.82779, 0.18745], [0.42749, 0.42749, 0.68641], [0.57251, 0.57251, 0.31359]]}, "unused_percentage": "Where the design's additive is \"none\", nothing is added, and the percentage beside it has no effect.", "run_times": ["r²SCAN relaxation of the cell, 2 runs (7 atoms): 198 to 210 s each on 16 vCPUs (Intel Xeon).", "r²SCAN bands in the DFT code (7 atoms): 80 s on 16 vCPUs (Intel Xeon)."]}